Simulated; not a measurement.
{"formula": "Co2ThPaO8", "space_group": "I-4m2", "property": "magnetic ground state among collinear orders", "method": {"name": "r²SCAN+U (U = 2.3 eV on Co)", "program": "dft", "known_error": "On oxides and halides with a U in our tests, it told rightly whether a magnet has a net moment or is an antiferromagnet in 158 of 184, missed measured ordered moments by 0.3 μB on average, and gave an order to 10 of 11 that really have none."}, "notes": ["The moments are spins alone, and a site's is that within a sphere whose radius is about 0.4 of its atom's shortest bond.", "A label such as Co1 counts that element's sites, in the structure's order.", "The values with spin–orbit coupling rest on a further run, with no atom moved and the spins started along c. All the others leave it out.", "Few compounds of Pa have been made, so a missing competing phase is likelier than usual.", "In our tests on oxides, the gap in r²SCAN with a U missed measured ones by 0.5 eV on average, and was about as often too wide as too narrow."], "caution": "Some of these results are doubtful; see the notes after them.", "values": {"magnetic_order": "antiferromagnetic", "kind_of_order_is_decided_in_this_method": false, "net_moment_μB_per_formula_unit": 0.0, "site_moments_μB": {"Co1": [2.84, -2.84], "Co2": [2.99, -2.99], "Pa": [0.04, -0.04], "O1": [0.16, -0.16], "O2": [0.33, -0.33]}, "with_spin_orbit": {"sizes_of_spin_moments_μB": {"Co": {"from": 2.84, "to": 2.98}, "O": {"from": 0.16, "to": 0.33}}}, "without_it_on_the_same_k_points": {"sizes_of_spin_moments_μB": {"Co": {"from": 2.84, "to": 2.99}, "O": {"from": 0.16, "to": 0.34}}}, "list_of_orders": [{"order": "the ground state's order (spins opposed in 1/4 of the Co1–Co2 pairs at 3.92 Å, half of the Co1–Co1 pairs at 6.02 Å and half of the Co2–Co2 pairs at 6.02 Å)", "energy_meV_per_magnetic_atom": -32}, {"order": "spins opposed in all of the Co1–Co2 pairs at 3.92 Å, none of the Co1–Co1 pairs at 6.02 Å and none of the Co2–Co2 pairs at 6.02 Å", "energy_meV_per_magnetic_atom": -28}, {"order": "spins opposed in 3/4 of the Co1–Co2 pairs at 3.92 Å, half of the Co1–Co1 pairs at 6.02 Å and half of the Co2–Co2 pairs at 6.02 Å", "energy_meV_per_magnetic_atom": -24}, {"order": "parallel spins", "energy_meV_per_magnetic_atom": 0}]}, "structure": {"cell": {"a": 7.118, "c": 6.592}, "sites": [["Co", "2a", 0, 0, 0], ["Co", "2c", 0, 0.5, 0.25], ["Th", "2b", 0, 0, 0.5], ["Pa", "2d", 0, 0.5, 0.75], ["O", "8i", 0.1942, 0, 0.1891], ["O", "8i", 0.3211, 0, 0.5622]], "relaxed_in": "r²SCAN+U (U = 2.3 eV on Co)", "starting_structure": "a calculated one from the Alexandria database"}, "ground_state": {"method": "r²SCAN+U", "program": "dft", "energy_above_hull_meV_per_atom": 156}, "notes_on_the_results": {"notes": ["By their coarse meshes of k-points, the list's energies can be several meV off.", "The magnetic order is undecided, since the states that were compared may fill their orbitals differently. The values are for the one that ends lowest. Spins are opposed in 1/4 of the Co1–Co2 pairs at 3.92 Å. The spins form (101) layers 1.2 to 3.6 Å apart, two up and two down.", "This is the lowest state found from eight collinear starts. The list's distances and energies, per Co, are from rougher runs with fewer k-points, on the structure relaxed from parallel spins. With the two compared states relaxed and with the full k-points, this state lies 32 meV per Co below parallel spins. The list leaves out further states, from −22 up.", "This order drops a symmetry axis through the Co ions, whose partly filled d level can then take a filling of its orbitals that parallel spins may have missed. So its difference from parallel spins may not be a coupling of the spins, and the order is in doubt.", "The electrons with a U may settle in several states, and this is the lowest that a search found in this cell."]}}